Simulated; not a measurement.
{"formula": "Cs3W2OCl10", "space_group": "I4/mmm", "property": "relaxed structure and formation energy", "method": {"name": "r²SCAN+U+rVV10 (U = 3 eV on W)", "program": "dft", "known_error": "On oxides and halides with a U in our tests, it missed measured formation enthalpies by 0.03 eV per atom and volumes by 2% on average. Its competing phases and elements may have used any of our builds. Put on one zero, their energies agreed within 0.13 meV per atom in nine of ten, but about one magnetic run in fifty ended in another state."}, "notes": ["A learned potential took the relaxation's first steps, and DFT finished it. No distortion of lower symmetry was looked for, except any that an order of spins or orbitals brings, so the crystal may be unstable against one.", "The values with spin–orbit coupling rest on a further run, with no atom moved and the spins started along c. All the others leave it out.", "The hull is built from a list of measured and predicted phases of these elements, in the same method. Most of those were relaxed by a learned potential and then loosely by DFT, which in a few left the potential's cell as it was.", "The energies of the metals with a U, and of O₂, F₂ and Cl₂, each have a shift that is fitted to measured formation enthalpies.", "A label such as Cs1 counts that element's sites, in the structure's order.", "The formation energy is relative to bcc Cs, W's fitted energy, O₂'s fitted energy and Cl₂'s fitted energy.", "Our list of phases has no other structure of this formula, so none was compared.", "Its gap is called direct or indirect in the zone of the magnetic cell, which is twice as large as the crystal's primitive cell and folds its bands.", "The formation energy isn't corrected for spin–orbit coupling.", "The magnetic orders were compared without spin–orbit coupling, which is strong on W, and can change which is lowest.", "r²SCAN+U+rVV10 can choose the wrong magnetic order, or give one to a crystal that really has none.", "A U can give moments to a compound with one d electron that really has none, as it does the metal SrVO₃, and VO₂, whose ions really pair."], "caution": "Some of these results are doubtful; see the notes after them.", "values": {"formation_energy_eV_per_atom": -1.699, "energy_above_hull_meV_per_atom": 19, "band_gap_eV": 1.13, "gap_is_direct": false, "least_direct_gap_eV": 1.21, "density_g_per_cm3": 3.94, "volume_Å3_per_atom": 29.96, "magnetic_order": "antiferromagnetic", "kind_of_order_is_decided_in_this_method": true, "net_moment_μB_per_formula_unit": 0.0, "band_gap_with_spin_orbit_eV": 1.13, "dimensions_of_bonding": 3, "is_polar": false, "nearest_neighbours_Å": {"W–O": 1.86, "W–Cl": 2.39, "Cs–Cl": 3.47}, "neighbours": {"Cs1": "8 Cl at 3.47 Å [CsCl₈ cube; 2 more Cl at 4.34 Å]", "Cs2": "12 Cl (8 at 3.56 and 4 at 3.73 Å) [CsCl₁₂ cuboctahedron]", "W": "1 O at 1.86 Å and 5 Cl (4 at 2.39 and 1 at 2.41 Å) [WOCl₅ octahedron]", "O": "2 W at 1.86 Å (180° apart)", "Cl1": "1 W at 2.41 Å and 4 Cs at 3.73 Å", "Cl2": "1 W at 2.39 Å and 3 Cs (1 at 3.47 and 2 at 3.56 Å)"}, "shortest_distances_of_other_pairs_Å": {"W–W": 3.71}, "lowest_mixture_of_other_formulas": [{"formula": "Cs2WCl6", "space_group": "Fm-3m", "share_of_atoms": 0.844, "formation_energy_eV_per_atom": -1.737, "structure_is_from": "the Materials Project"}, {"formula": "WOCl4", "space_group": "I4", "share_of_atoms": 0.094, "formation_energy_eV_per_atom": -1.233, "structure_is_from": "the Materials Project"}, {"formula": "WO3", "space_group": "P2_1/c", "share_of_atoms": 0.062, "formation_energy_eV_per_atom": -2.194, "structure_is_from": "the Materials Project"}], "energy_above_that_mixture_meV_per_atom": 19}, "structure": {"cell": {"a": 7.464, "c": 17.212}, "sites": [["Cs", "2a", 0, 0, 0], ["Cs", "4d", 0, 0.5, 0.25], ["W", "4e", 0, 0, 0.3921], ["O", "2b", 0, 0, 0.5], ["Cl", "4e", 0, 0, 0.2521], ["Cl", "16m", 0.2267, 0.2267, 0.3879]], "relaxed_in": "r²SCAN+U+rVV10 (U = 3 eV on W)", "before_relaxation": {"source": "a guess, made by putting other elements into another crystal's structure, and relaxing or resizing it with learned potentials", "space_group": "I4/mmm", "cell": {"a": 7.465, "c": 17.432}, "sites": [["Cs", "2a", 0, 0, 0], ["Cs", "4d", 0, 0.5, 0.25], ["W", "4e", 0, 0, 0.394], ["O", "2b", 0, 0, 0.5], ["Cl", "4e", 0, 0, 0.2544], ["Cl", "16m", 0.2243, 0.2243, 0.3909]]}}, "notes_on_the_results": {"notes": ["Through its 1 O and 5 Cl, W shares a corner with 1 W (W–O–W 180°). That count leaves out Cs.", "The relaxed crystal is itself among the listed phases, one built by analogy with a form of Cs₃Re₂OCl₁₀.", "Occupations of the d shells' natural orbitals, out of 1 for each spin, with U = 3 eV on W: W, majority 0.98, 0.71, 0.40 × 2, 0.28 and minority 0.38, 0.36, 0.22, 0.19, 0.17.", "The electrons with a U may settle in several states, and this is the lowest that a search found in this cell. The orbitals with a U have less symmetry than the starting structure, and the atoms were free to follow.", "The gap in r²SCAN+U+rVV10 may be too narrow, but a U on Mo or W can also open a gap in a crystal that is really a metal."]}, "run_times": {"relaxation_and_ground_state": ["The learned potential PET-MAD, first guess at the structure, which DFT may not use (16 atoms): 16 s on 4 vCPUs (AMD EPYC).", "r²SCAN+U+rVV10 single point, 2 runs (16 atoms, spin-polarised): 1.8 min (3×3×3 k-mesh) and 2.0 min (16 k-points, light settings) on 4 vCPUs (Intel Xeon).", "r²SCAN+U+rVV10 search for the lowest filling of the orbitals, 2 runs (spin-polarised, light settings): 85 s (32 atoms, 3 k-points) and 13 min (16 atoms, 9 k-points) on 4 vCPUs (Intel Xeon).", "r²SCAN+U+rVV10 single point, 4 runs (16 atoms): from 17 s (16 k-points, light settings) to 31 s (32 k-points, spin-polarised, light settings) on 4 vCPUs (Intel Xeon), summing to 93 s.", "r²SCAN+U+rVV10 single point, 8 runs (32 atoms, spin-polarised, light settings): from 7 s to 36 s (both of those: 8 k-points) on 16 vCPUs, summing to 2.4 min.", "r²SCAN+U+rVV10 relaxation, 6 runs (spin-polarised): from 15 s (16 atoms, 3×3×3 k-mesh, 6 steps) to 40 s (32 atoms, 45 k-points, 2 steps) on 16 vCPUs (Intel Xeon), summing to 2.5 min.", "r²SCAN+U+rVV10 single point with band energies, 3 runs (32 atoms, spin-polarised): from 15 s (8 k-points, bands at 11 k-points) to 85 s (45 k-points, bands at 57 k-points) on 16 vCPUs, summing to 2.7 min.", "r²SCAN+U+rVV10+SOC single point with band energies (32 atoms, 8 k-points, bands at 11 k-points): 73 s on 16 vCPUs (Intel Xeon).", "Together these used 3.7 vCPU-hours."]}}